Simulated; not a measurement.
{"material": "amorphous Zr₇₃Hf₂₇ oxynitride with 49% N", "nominal_atomic_percent": {"Hf": 10.36, "N": 30.2, "O": 31.43, "Zr": 28.01}, "how_its_cells_were_made": "The learned potential PET-MAD-S 1.6 cooled 6 melts of about 100 atoms (starting temperature 4300 to 4500 K) at 94 to 300 K/ps, with its pressure corrected to DFT's, to 45% of their starting temperature, and then to 300 K in a few ps. VASP, in r²SCAN+rVV10 without spin, then relaxed each glass's atoms and volume at 0 K. Springs kept the hot anions from pairing. So fast a quench leaves more disorder than a real glass has, and the composition may really crystallise or unmix.", "cell": "Number 4 of 6. One cell's values scatter about the glass's.", "atoms_in_the_cell": {"Hf": 10, "N": 30, "O": 31, "Zr": 28}, "structure": {"method": "A learned potential's quench, last relaxed in r²SCAN+rVV10 by our DFT code.", "cubic_cell_side_angstrom": 11.054, "positions_angstrom": {"Hf": [[10.68, 2.5, 9.48], [4.86, 0.68, 0.79], [7.98, 1.25, 0.19], [10.14, 3.59, 6.33], [2.24, 7.73, 7.98], [2.81, 3.23, 0.41], [7.13, 3.91, 9.9], [9.12, 9.63, 1.47], [1.78, 5.89, 5.42], [7.94, 0.93, 7.47]], "N": [[6.77, 2.54, 7.92], [1.18, 3.88, 5.48], [9.15, 8.65, 10.46], [9.86, 7.61, 1.64], [1.7, 7.52, 1.31], [9.68, 1.97, 7.63], [7.87, 11.01, 9.24], [11.04, 9.98, 2.24], [9.88, 0.26, 0.22], [8.51, 7.69, 6.58], [2.55, 5.76, 7.48], [5.96, 5.15, 2.96], [7.84, 1.93, 2.15], [6.1, 2.13, 10.58], [10.42, 1.9, 5.15], [3.21, 3.51, 9.31], [9.5, 4.38, 3.81], [0.5, 1.65, 2.58], [6.89, 2.75, 4.64], [6.22, 8.53, 8.18], [8.51, 10.37, 3.51], [3.43, 5.97, 4.28], [0.15, 7.79, 8.53], [3.83, 5.18, 0.52], [4.56, 7.67, 2.14], [5.83, 5.23, 9.0], [1.56, 9.77, 10.49], [3.2, 7.5, 9.71], [0.2, 4.0, 8.24], [7.52, 4.86, 0.71]], "O": [[7.24, 10.49, 0.79], [10.0, 8.06, 4.56], [3.5, 1.13, 10.3], [5.98, 5.87, 6.11], [8.42, 5.83, 9.14], [0.84, 6.07, 3.58], [2.38, 8.91, 3.71], [6.85, 7.51, 0.18], [10.66, 5.95, 6.34], [1.05, 2.26, 10.93], [3.89, 2.18, 1.6], [1.95, 1.51, 7.34], [8.35, 4.7, 6.45], [3.29, 10.42, 1.59], [9.72, 10.29, 7.24], [1.31, 7.85, 5.9], [0.33, 0.6, 9.0], [1.75, 4.14, 1.97], [4.02, 10.61, 5.07], [5.49, 0.1, 2.72], [4.35, 3.13, 6.88], [10.66, 5.98, 10.53], [4.92, 9.86, 10.67], [0.41, 10.42, 5.18], [5.74, 8.71, 4.77], [3.67, 8.59, 6.74], [8.92, 2.89, 10.28], [1.53, 9.9, 7.48], [4.41, 0.16, 8.0], [7.04, 10.77, 5.97], [7.62, 7.12, 3.95]], "Zr": [[0.82, 0.36, 1.01], [5.35, 6.58, 4.24], [0.4, 8.04, 2.96], [5.27, 9.8, 6.79], [2.33, 11.05, 9.04], [2.33, 3.58, 7.35], [0.34, 7.9, 10.83], [3.87, 5.49, 9.42], [10.42, 0.42, 3.75], [0.15, 0.71, 6.8], [9.09, 6.12, 4.93], [3.32, 8.63, 0.36], [6.76, 9.26, 10.09], [0.4, 3.51, 3.5], [7.66, 3.87, 2.85], [2.34, 9.69, 5.53], [10.37, 5.85, 8.49], [6.98, 6.69, 7.74], [7.03, 0.91, 3.71], [9.79, 10.25, 9.42], [4.29, 9.55, 3.21], [5.68, 5.98, 1.14], [6.26, 3.73, 6.28], [2.71, 5.95, 2.31], [10.48, 8.45, 6.61], [4.79, 2.1, 8.74], [7.85, 8.9, 4.87], [8.71, 6.55, 0.23]]}}, "density": {"method": "The volume that VASP's r²SCAN+rVV10 gave after the learned potential's quench.", "known_error": "It was 4% from the measured density (root mean square) in 45 oxide glasses and dense films.", "g_per_cm3": 6.46}, "thermal_conductivity": {"method": "Calculated by the harmonic theory of Allen and Feldman, in r²SCAN+rVV10 without spin, by our plane-wave PAW DFT code. That relaxed the cell's atoms again at its volume, to 0.003 eV/Å, and found its force constants by perturbation theory, at 500 eV and Γ. They were interpolated to 4×4×4 wavevectors, with the long-ranged forces of the Born charges. A mode's diffusivity sums its couplings to the others by the heat flux, and we gave that sum's delta function a Gaussian's standard deviation of 1.1 meV, which is four spacings of the lower half of the modes. The modes have Bose–Einstein statistics, and the structure is frozen at every temperature. Anharmonicity, the long free paths of sound waves, any electrons' heat and a film's interfaces are left out.", "known_error": "It usually reads low, and it failed its check on films. For about 55 bulk oxide glasses at room temperature, it gave a median 0.8 of the measured value, and 0.65 to 1.1 for eight in ten. About a quarter of those were measured as diffusivities, which we multiplied by our own heat capacities. For 19 oxide and nitride films the median was 0.8 too, but that range was 0.5 to 1.6, and it predicted the changes between one laboratory's films no better than assuming none. In–Zn and In–Ga–Zn oxides read 0.45 to 0.75, and no oxide of Hf or Zr could be checked. Other temperatures are nearly unchecked, and the cold values can be much lower still, as Si₃N₄'s was at 100 K.", "at_300_k_w_per_m_k": 0.848, "along_x_y_and_z_at_300_k_w_per_m_k": [0.82, 0.866, 0.858], "by_temperature_w_per_m_k": {"100 K": 0.428, "150 K": 0.592, "200 K": 0.708, "250 K": 0.79, "300 K": 0.848, "400 K": 0.92, "500 K": 0.959, "600 K": 0.983}}, "dielectric_response": {"method": "Perturbation theory in r²SCAN+rVV10 by our DFT code, on a shifted 2×2×2 mesh, with the ions' part from the harmonic modes at Γ. One soft mode can dominate that part in a cell.", "known_error": "These weren't themselves checked against measurements. In 356 oxide cells both constants were a median 2% above those of a method in VASP, whose static constant erred by about 25% against measured oxides. That one was 1.6 to 1.8 times too high for five of nine films with much La or Zr, and only 0.4 to 0.6 of the four highest measured constants, those of Nb₂O₅, SrTa₂O₆, LaLuO₃ and a bismuth borate.", "electronic_dielectric_constant": 6.2, "static_dielectric_constant": 27.8, "mean_born_charges_e": {"Hf": 4.81, "N": -3.44, "O": -2.79, "Zr": 5.05}}, "notes_on_the_results": {"remarks": ["3 of the 6 melts showed Bragg peaks at first, and ended amorphous only when cooled again, faster."]}, "run_times": ["r²SCAN+rVV10 relaxation, perturbation theory with a field and Allen–Feldman sums in our DFT code (99 atoms): 591 s on 16 vCPUs (AMD EPYC)."]}